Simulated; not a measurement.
{"formula": "AgAuF6", "space_group": "P312", "property": "piezoelectric response", "method": {"name": "r²SCAN, from the Berry phases and stresses of strained cells, the Born charges and the vibrations at Γ, at 0 K", "program": "dft", "known_error": "In our tests of r²SCAN on three crystals like wurtzite, d₃₃ was 2 to 20% from the measured one, and a soft crystal's coefficients, or those whose electrons' and atoms' parts largely cancel, can be much further off."}, "notes": ["The coefficients are the independent ones of one domain, in Voigt's notation, with x along a and y in the plane of a and b. e is for a held strain, and d for a free crystal. Both change sign in the inverted crystal.", "The values leave out spin–orbit coupling.", "The remaining notes are on the crystal's structure and ground state.", "r²SCAN puts Cu's and Ag's filled d levels too high, so such a compound's gap is typically 1 to 2 eV too narrow, and can close."], "caution": "Some of these results are doubtful; see the notes after them.", "structure": {"cell": {"a": 5.133, "c": 5.146}, "sites": [["Ag", "1a", 0, 0, 0], ["Au", "1d", "1/3", "2/3", 0.5], ["F", "6l", 0.0303, 0.3598, 0.2741]], "relaxed_in": "r²SCAN", "starting_structure": "a calculated one from the Alexandria database"}, "values": {"largest_longitudinal_e_C_per_m2": 0.08, "largest_longitudinal_d_pC_per_N": 9.9, "largest_shear_d_pC_per_N": 21.5, "size_of_hydrostatic_d_pC_per_N": 0.0, "largest_longitudinal_g_mV_m_per_N": 104, "largest_thickness_coupling_k2_percent": 0.1, "largest_shear_thickness_coupling_k2_percent": 2.3, "largest_clamped_film_e31f_C_per_m2": 0.25, "largest_harvesting_figure_GPa": 0.69, "e_C_per_m2": {"e14": 0.14, "e22": -0.08}, "d_pC_per_N": {"d14": 11.8, "d22": -9.9}, "elastic_constants_GPa": {"C11": 43.9, "C12": 27.0, "C13": 39.7, "C33": 73.0, "C44": 24.6, "C15": 7.7}}, "ground_state": {"method": "r²SCAN", "program": "dft", "energy_above_hull_meV_per_atom": 0, "magnetic_order": "none"}, "notes_on_the_results": {"notes": ["The longitudinal e is largest in size along the lattice's [1 −1 0], at −0.08 C/m². Of that, −0.25 comes from the electrons with the atoms held, and +0.17 from the atoms' shifts, to which the vibration at 461 cm⁻¹ (99% F, by kinetic energy) gives +0.15.", "A plate's most nearly longitudinal thickness vibration has a coupling k² of up to 0.1%, with the plate's normal along the lattice's [1 −1 0]. Along it, the static permittivity with the cell held is 10.4, and the stiffness against stretching is 44 GPa. A shear thickness vibration's k² is up to 2.3%, with the normal along (x, y, z) = (0.92, 0.00, 0.39). Its motion is along (x, y, z) = (0.00, 1.00, 0.00), with an e of 0.12 C/m² in size and a stiffness at zero field of 5.4 GPa. The static permittivity along that normal is 11.8.", "In a film that its substrate holds in the plane, the transverse coefficient e₃₁,f, which is the charge on its faces for a stretch in the plane, is up to 0.25 C/m² in size, with the film's normal along the lattice's [1 −1 0]. With that normal, e₃₁,f is +0.25 C/m² for a stretch along (x, y, z) = (0.38, 0.66, 0.64), against −0.06 for one across that. Of the +0.25, +0.69 comes from the electrons with the atoms held, and −0.44 from the atoms' shifts, to which the vibration at 461 cm⁻¹ (99% F, by kinetic energy) gives −0.46. The harvesting figure e₃₁,f²/ε is up to 0.69 GPa, with the normal along the lattice's [1 −1 0], where the film's relative permittivity is 10.4.", "In size, the largest longitudinal d is 9.9 pC/N, along the lattice's [1 −1 0]. The largest voltage coefficient g of a plate with electrodes on its faces, which is d over the free crystal's permittivity, both along its normal, is 104 mV m/N, along the lattice's [1 −1 0]. The largest shear coefficient of any cut is 21.5 pC/N in size, with the field along (x, y, z) = (0.96, 0.00, 0.26), and the shear in a plane that contains the field. The crystal isn't polar, so an equal pressure on all sides gives no polarisation.", "The electrons' and the atoms' parts largely cancel, so e and the figures that follow from it are rough."]}, "run_times": {"this_property": ["r²SCAN DFPT Γ-point phonons, permittivity and Born charges with their ground state (8 atoms, 6×6×6 k-mesh, further k-points of its own for the field's response): 27 s on 16 vCPUs (AMD EPYC).", "r²SCAN single point with Berry-phase polarisation (8 atoms, 9×9×9 k-mesh): 9 s on 4 vCPUs (AMD EPYC).", "r²SCAN single point with Berry-phase polarisation, 4 runs (8 atoms, 9×9×9 k-mesh): 11 to 18 s each on 16 vCPUs, summing to 59 s.", "Together these used 24 vCPU-minutes."]}}